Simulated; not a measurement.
{"fragment": "CO", "formula": "CO", "face": "Rh(100)", "about": "Part of a network of reactions for the thermal atomic layer deposition of Rh on itself. The slab was cut from the crystal at rev-vdW-DF2's lattice (a = 3.811 Å), and is 7.6 Å thick, with its lowest 60% of atoms held. In rev-vdW-DF2 its surface energy is 14% above that of the lowest face that was tried, (111). In rev-vdW-DF2's tests of this slab with Cl, CO and an adatom, a finer k-mesh than the energies' moved an energy of adsorption by up to 0.01 eV (0.6%), a wider cell (where the site was the same) by 0.007 eV (0.4%), and more held layers by 0.02 eV (1.1%), where the percentages are of those energies' mean size.", "method": "Plane-wave PAW DFT. rev-vdW-DF2 made the structures and vibrations, from starts that learned potentials proposed, and r²SCAN+rVV10, optB88-vdW and RPBE are single points on those structures. optB88-vdW is close kin to rev-vdW-DF2, so their agreement shows little, and RPBE has no dispersion, so it binds large fragments too weakly. A star marks what is adsorbed. Each fragment is alone in its cell on a clean face, where a film that grows is crowded and rough. Energies are electronic, with no zero-point energy unless they say so. The slab is Rh80, with its lowest 48 atoms held, in a cell of 1.16 nm² by 25 Å, with a dipole correction. Its k-mesh is 2×2 shifted for structures and 3×3 for energies, which are extrapolated from a Gaussian smearing of 0.2 eV. Each energy had a search for lower electronic states. rev-vdW-DF2's also tested for a magnet, and the other methods have spin only where it found one. Free molecules and solids were relaxed in rev-vdW-DF2 too, in cells and meshes of their own, and each method has one cutoff for them and the slab. Atoms count as bonded within 1.22 times the sum of their covalent radii plus 0.1 Å, and hollows of different stacking aren't told apart. Wavenumbers are with the slab held still, so by the reduced mass the stretch of a bond to one of its atoms is too low, by up to about half where that atom is much the lighter.", "search": "The learned potential PET-MAD relaxed 40 starts, which were made by docking it at random sites. It then tried 16 changes to the lowest. Another learned potential relaxed 48 more starts. DFT relaxed 5 of the proposed structures.", "known_errors": ["Against 9 binding energies of H, O and small molecules on Ru, Rh and Ir, derived from measurements, the mean absolute error was 0.33 eV (29% of the mean size) in rev-vdW-DF2, 0.49 (43%) in r²SCAN+rVV10, 0.33 (29%) in optB88-vdW and 0.29 (25%) in RPBE. In rev-vdW-DF2, all of them were too strong. RPBE's error is mostly that of NH₃ and two alkanes, which it binds too weakly or not at all. In rev-vdW-DF2, 7 differences between them of over 0.2 eV (0.61 on average) were 25% off, and 100% had the right sign. So rev-vdW-DF2 missed our pass mark (0.2 eV and 25%, with differences under 50% off and 85% right in sign). Trends between faces are barely tested. No measured case had a halogen, a precursor or a large ligand, or was on Mo or a compound.", "A random 75 early fragments were searched again, about three times as hard and from another seed. In rev-vdW-DF2 that found a state over 0.1 eV lower (3% of a mean formation energy) in 6 of them, by at most 0.8 eV. The larger ones among them had had about 50 to 65 starts on PET-MAD, where later ones have 112."], "adsorption_energy_eV": {"reaction": "CO(g) → CO*", "rev-vdW-DF2": -2.12, "r²SCAN+rVV10": -2.33, "optB88-vdW": -2.06, "RPBE": -1.66, "range": "0.67 eV, 33% of their mean size (0.27 eV without RPBE)", "signs": "agree"}, "formation_energy_eV": {"reaction": "CH4(g) + H2O(g) → CO* + 3 H2(g)", "rev-vdW-DF2": 0.63, "r²SCAN+rVV10": 0.74, "optB88-vdW": 0.57, "RPBE": 1.06, "range": "0.49 eV, 65% of their mean size (0.17 eV without RPBE)", "signs": "agree"}, "desorption": {"about": "Whole, by detailed balance with an ideal gas, assuming that every collision sticks with no barrier, on 15 sites a nm². It may react sooner. The adsorbate's atoms vibrate harmonically on a rigid slab, with imaginary modes and those under 50 cm⁻¹ raised to that, which understates the entropy of what is loosely bound.", "°C": [200, 300, 400], "rev-vdW-DF2_zero_point_change_on_adsorbing_eV": 0.06, "free_energy_of_adsorption_at_10_Pa_eV": {"rev-vdW-DF2": [-0.97, -0.74, -0.51], "r²SCAN+rVV10": [-1.18, -0.95, -0.72], "optB88-vdW": [-0.91, -0.68, -0.45], "RPBE": [-0.51, -0.28, -0.05]}, "log10_rate_constant_per_s": {"rev-vdW-DF2": [-6.1, -2.3, 0.3], "r²SCAN+rVV10": [-8.4, -4.2, -1.3], "optB88-vdW": [-5.5, -1.8, 0.7], "RPBE": [-1.3, 1.7, 3.7], "range": [7.1, 5.9, 5.0], "range_without_RPBE": [2.9, 2.4, 2.0]}}, "in_rev-vdW-DF2": {"bonded": "C to 2 Rh", "bonds_to_the_slab_Å": {"C1–Rh(s)": [2.02, 2.02]}, "own_bonds_Å": {"C1–O2": 1.17}, "bader_charge_e": -0.25, "bader_charges_e": {"C1": 0.82, "O2": -1.07}, "work_function_eV": {"clean": 5.37, "with_it": 5.63}, "d_band_centre_of_the_bonded_atoms_when_clean_eV": -1.69, "largest_move_of_a_slab_atom_Å": 0.07, "wavenumbers_cm-1": "38 170 290 351 351 1829", "poses_and_their_eV_above_it_on_the_structures_mesh": [["C to 2 Rh", 0.0], ["C to 4 Rh", 0.1], ["C to 1 Rh", 0.12]], "structure_Å": "C1 0.00 0.00 1.58; O2 0.00 -0.01 2.76; Rh(s) -1.34 0.01 0.07; Rh(s) 1.34 0.01 0.07"}, "run_times": ["a search for a fragment's poses with the learned potential PET-MAD (82 atoms): 196 s on 16 vCPUs (Intel Xeon).", "relaxations with a learned potential, and not DFT (82 atoms): 9 s on one shared H100.", "rev-vdW-DF2 relaxation of a slab, 6 runs (80 to 82 atoms): 67 to 193 s each on 16 vCPUs (AMD EPYC, Intel Xeon).", "rev-vdW-DF2 single point on a slab, with a search for lower electronic states, 3 runs (80 to 82 atoms): 36 to 629 s each on 16 vCPUs (AMD EPYC).", "r²SCAN+rVV10 single point on a slab, with a search for lower electronic states, 2 runs (80 to 82 atoms): 157 to 237 s each on 16 vCPUs (AMD EPYC, Intel Xeon).", "optB88-vdW single point on a slab, with a search for lower electronic states, 2 runs (80 to 82 atoms): 91 to 129 s each on 16 vCPUs (Intel Xeon).", "RPBE single point on a slab, with a search for lower electronic states, 2 runs (80 to 82 atoms): 55 to 153 s each on 16 vCPUs (Intel Xeon).", "rev-vdW-DF2 force constants of an adsorbate by finite differences in the DFT code (82 atoms): 488 s on 16 vCPUs (Intel Xeon)."]}